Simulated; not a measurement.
{"formula": "BaPtGe2", "space_group": "Cmcm", "property": "Bader charges", "method": {"name": "r²SCAN, with Bader's analysis of the density", "program": "our DFT code", "known_error": "In our tests on over 100 crystals, our DFT code's and VASP's mean charges of an element differed by 0.01 e in the median, and by about 0.3 e at most, in perchlorates, where our DFT code's match a calculation with all the electrons."}, "notes": ["A Bader charge is not an oxidation state: in a salt it's usually smaller, and in an alloy it also counts how the atoms share the space.", "Our own script averages the atoms' charges, and gives any maximum of the density on a bond between two like atoms of a non-metal or metalloid to those atoms.", "Electrons between the atoms, as in an electride, count as an atom's unless the density has a maximum there.", "The values leave out spin–orbit coupling."], "caution": "The crystal's structure or ground state is in some doubt; see the notes after the results.", "values": {"mean_charges_e": {"Ba": 1.25, "Pt": -1.17, "Ge": -0.04}, "mean_basin_volumes_Å3": {"Ba": 26.9, "Pt": 23.9, "Ge": 21.5}}, "structure": {"cell": {"a": 4.195, "b": 12.59, "c": 7.106}, "sites": [["Ba", "4c", 0, 0.0598, 0.25], ["Pt", "4c", 0, 0.7853, 0.25], ["Ge", "8f", 0, 0.3307, 0.0547]], "relaxed_in": "r²SCAN", "starting_structure": "a calculated one from the Alexandria database"}, "ground_state": {"method": "r²SCAN", "program": "our DFT code", "energy_above_hull_meV_per_atom": 54, "magnetic_order": "none"}, "notes_on_the_results": {"notes": ["The remaining notes are on the crystal's structure and ground state.", "Another structure of this formula, one from Alexandria in space group Cmcm too but with its atoms arranged differently, lies 14 meV per atom below the crystal."]}, "run_times": {"this_property": ["Our DFT code, r²SCAN single point with Bader charges (8 atoms, 480 k-points): 54 s on 4 vCPUs (Intel Xeon)."]}}